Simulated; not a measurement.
{"formula": "AgPd(IO3)3", "space_group": "P-1", "property": "the gap and the moments in a hybrid functional", "method": {"name": "a hybrid functional, starting from the crystal as relaxed in r²SCAN", "program": "dft", "settings": {"hybrid": "B3LYP"}, "run_in": "B3LYP", "as_run": ["The DFT code calculated the crystal as relaxed in r²SCAN, with no atom moved, in B3LYP, which has 20% exact exchange at every range, with parameters fitted to molecules."], "in_general": "Bands and any moments are made self-consistent in the hybrid from the ground state's magnetic order, with atoms held and without spin–orbit coupling. The less a crystal screens, the more exact exchange it needs. In our tests against 125 nonmagnetic solids' measured gaps, HSE06 was mostly nearer where PBE0 gave under 5 eV, which averaged 0.5 too wide. PBE0 was nearer above. Beyond 6.5 eV both fell short. The DFT code gives the levels and the moments, and our own scripts find the band edges among them."}, "notes": ["The DFT code calculated the crystal as relaxed in r²SCAN, with no atom moved, in B3LYP, which has 20% exact exchange at every range, with parameters fitted to molecules."], "structure": {"cell": {"a": 7.385, "b": 8.078, "c": 8.519, "alpha": 63.18, "beta": 76.7, "gamma": 82.74}, "sites": [["Ag", "2i", 0.3085, 0.164, 0.1635], ["Pd", "1a", 0, 0, 0], ["Pd", "1b", 0, 0, 0.5], ["I", "2i", 0.2588, 0.6448, 0.7632], ["I", "2i", 0.2815, 0.2054, 0.5992], ["I", "2i", 0.3045, 0.7114, 0.2145], ["O", "2i", 0.0817, 0.2222, 0.7703], ["O", "2i", 0.107, 0.861, 0.7236], ["O", "2i", 0.137, 0.2272, 0.438], ["O", "2i", 0.2198, 0.56, 0.0018], ["O", "2i", 0.2724, 0.9329, 0.014], ["O", "2i", 0.3253, 0.4466, 0.5065], ["O", "2i", 0.3319, 0.828, 0.3469], ["O", "2i", 0.4512, 0.3282, 0.8649], ["O", "2i", 0.4781, 0.764, 0.6874]], "relaxed_in": "r²SCAN", "starting_structure": "a measured one from the Crystallography Open Database"}, "values": {"band_gap_by_B3LYP_in_eV": 3.58}, "notes_on_the_results": {"notes": ["Band gap (B3LYP): 3.58 eV, indirect, from the zone-boundary point k = (0, 0.5, 0) to the zone-boundary point k = (0.5, 0, 0). The least direct gap is 3.64 eV, at the zone-boundary point k = (0.5, 0, 0). r²SCAN's own gap is 1.87 eV, from the zone-boundary point k = (0, 0.5, 0) to the zone-boundary point k = (0.5, 0, 0.5), and its least direct gap is 1.93 eV. Here k is in the reciprocal axes of the conventional cell."]}, "run_times": {"this_calculation": ["B3LYP single point with band energies (28 atoms, 3×3×3 k-mesh, bands at 8 k-points): 67 s on 32 vCPUs (AMD EPYC)."]}}